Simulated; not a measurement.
{"formula": "CsPbYO3", "space_group": "P2_1/m", "property": "band gap", "method": {"name": "HSE06, without phonons or spin–orbit coupling, but for the values that name the coupling", "program": "dft", "known_error": "In our tests on 150 semiconductors to which it gave 1 to 4 eV, HSE06 missed the measured gap by 0.3 eV on average, and was up to about 1 eV too narrow in ionic ones."}, "notes": ["The change that spin–orbit coupling makes to the gap is from HSE06 made self-consistent with it.", "In our tests on 16 gaps under 4 eV, HSE06 with the coupling was 0.2 eV narrower than measured on average, and it can be 1 eV narrower in an ionic crystal.", "Coordinates of k are in the reciprocal axes of the conventional cell."], "values": {"band_gap_eV": 3.73, "gap_type": "direct", "valence_top_at": "zone-boundary point k = (0, 0, 0.5)", "conduction_bottom_at": "zone-boundary point k = (0, 0, 0.5)", "least_direct_gap_eV": 3.73, "band_gap_with_spin_orbit_eV": 3.64, "least_direct_gap_with_spin_orbit_eV": 3.64}, "structure": {"cell": {"a": 7.307, "b": 3.53, "c": 9.189, "beta": 94.79}, "sites": [["Cs", "2e", 0.0988, 0.25, 0.1824], ["Pb", "2e", 0.7306, 0.25, 0.4571], ["Y", "2e", 0.4195, 0.25, 0.8492], ["O", "2e", 0.1719, 0.25, 0.6751], ["O", "2e", 0.4939, 0.25, 0.2935], ["O", "2e", 0.6683, 0.25, 0.0135]], "relaxed_in": "r²SCAN+rVV10", "starting_structure": "a calculated one from the Alexandria database"}, "ground_state": {"method": "r²SCAN+rVV10", "program": "dft", "energy_above_hull_meV_per_atom": 50, "band_gap_eV": 2.97, "band_gap_with_spin_orbit_eV": 2.89, "magnetic_order": "none"}, "run_times": {"this_property": ["HSE06 single point with band energies, 2 runs (12 atoms): 12 s (48 k-points, bands at 5 k-points) and 12 s (18 k-points, bands at 1 k-point) on 16 vCPUs.", "HSE06+SOC single point with band energies (12 atoms, 18 k-points, bands at 1 k-point): 86 s on 16 vCPUs (Intel Xeon).", "Together these used 29 vCPU-minutes."]}}